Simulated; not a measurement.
{"formula": "Ti3Rh5", "space_group": "Pbam", "property": "vacancy", "of": {"defect": "Rh vacancy", "site": ["Rh", "4h", 0.1862, 0.107, 0.5], "charge": 0}, "method": {"name": "r²SCAN supercell, relaxed in a fixed cell", "program": "dft", "known_error": "In 25 pure metals the vacancy's energy was 0.3 eV from the measured one on average and up to 1.1 eV off; no alloy or metallic compound was checked, and of magnetic compounds only two oxides, whose O vacancies were 0.3 and 0.9 eV too high."}, "notes": ["It is in a supercell of 64 atoms that repeats every 9.8 Å.", "In the compound the chemical potential of Rh is at most its element's, and wherever it is lower, the vacancy costs less by as much.", "An element's sites are numbered in the order in which the structure lists them."], "caution": "The crystal's structure or ground state is in some doubt; see the notes after the results.", "structure": {"cell": {"a": 5.372, "b": 10.419, "c": 4.101}, "sites": [["Ti", "2a", 0, 0, 0], ["Ti", "4h", 0.1595, 0.3562, 0.5], ["Rh", "2c", 0, 0.5, 0], ["Rh", "4g", 0.1065, 0.7649, 0], ["Rh", "4h", 0.1862, 0.107, 0.5]], "relaxed_in": "r²SCAN", "starting_structure": "a measured one from the Crystallography Open Database"}, "values": {"formation_energy_with_its_atom_put_in_its_element_eV": 2.03, "the_same_with_no_atom_moved_eV": 2.54, "element_as": "fcc Rh (space group Fm-3m)", "change_of_net_moment_muB": 0.0}, "ground_state": {"method": "r²SCAN", "program": "dft", "energy_above_hull_meV_per_atom": 0, "magnetic_order": "none"}, "notes_on_the_results": {"notes": ["Of the sites that DFT relaxed, the cheapest is Rh3.", "Relaxing moves the nearest atoms: 6 Ti by between 0.31 Å inwards and 0.09 Å outwards; 7 Rh by between 0.11 Å inwards and 0.07 Å outwards.", "A learned potential (PET-OMat) gave DFT its first guesses, and found no other low minimum by pushing the atoms around this vacancy. From the undistorted crystal, DFT reached the same energy. Also relaxed: Rh1, 0.19 eV higher (its largest move is Ti's 0.10 Å); Rh2, 0.22 eV higher (its largest move is Ti's 0.11 Å).", "The remaining notes are on the crystal's structure and ground state.", "Learned potentials relaxed some other structures of this formula and put them higher, and DFT didn't calculate them, so one may still be lower."]}, "run_times": {"this_property": ["The learned potential PET-OMat, relaxations of a supercell with a vacancy (63 atoms, 3 defect positions): 29 s on 16 vCPUs (AMD EPYC).", "r²SCAN relaxation in a fixed cell, 5 runs (16 k-points): from 45 s (63 atoms, 4 steps) to 77 s (63 atoms, 6 steps) on 16 vCPUs (AMD EPYC), summing to 5.4 min.", "r²SCAN single point, 13 runs: from 19 s (16 atoms, 720 k-points) to 4.6 min (63 atoms, 180 k-points) on 16 vCPUs (AMD EPYC), summing to 17 min.", "r²SCAN single point (16 atoms, 64 k-points): 16 s on 4 vCPUs (AMD EPYC).", "Together these used 6.2 vCPU-hours.", "Its runs, timed or not, include those on the perfect crystal, but not any shared ones behind its element's energy."]}}